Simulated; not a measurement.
{"formula": "RbNaInBr3", "space_group": "P2_1/m", "property": "relaxed structure and formation energy", "method": {"name": "r²SCAN+rVV10", "program": "dft"}, "notes": ["A learned potential took the relaxation's first steps, and DFT finished it. No distortion of lower symmetry was looked for, except any that an order of spins or orbitals brings, so the crystal may be unstable against one.", "The hull is built from a list of measured and predicted phases of these elements, in the same method. Most of those were relaxed by a learned potential and then loosely by DFT, which in a few left the potential's cell as it was.", "A label such as Br1 counts that element's sites, in the structure's order.", "The formation energy is relative to bcc Rb, bcc Na, fcc In and solid Br₂.", "Our list of phases has no other structure of this formula, so none was compared.", "The gap of a halide in r²SCAN+rVV10 is typically 25 to 35% too narrow, by our tests."], "values": {"formation_energy_eV_per_atom": -1.429, "energy_above_hull_meV_per_atom": 87, "cohesive_energy_eV_per_atom": 2.94, "band_gap_eV": 3.25, "gap_is_direct": false, "least_direct_gap_eV": 3.28, "density_g_per_cm3": 3.38, "volume_Å3_per_atom": 37.89, "magnetic_order": "none", "dimensions_of_bonding": 3, "is_polar": false, "nearest_neighbours_Å": {"Na–Br": 2.81, "In–Br": 2.88, "Rb–Br": 3.41}, "neighbours": {"Rb": "7 Br at 3.41 to 3.52 Å", "Na": "4 Br (3 at 2.81 and 1 at 2.91 Å) [NaBr₄, with angles of 92, 95, 107 and 126°]", "In": "5 Br (1 at 2.88, 2 at 3.23 and 2 at 3.29 Å)", "Br1": "1 Na at 2.81 Å, 2 In at 3.29 Å and 3 Rb (1 at 3.42 and 2 at 3.48 Å)", "Br2": "3 In (1 at 2.88 and 2 at 3.23 Å) and 2 Rb at 3.41 Å", "Br3": "3 Na (2 at 2.81 and 1 at 2.91 Å) and 2 Rb at 3.52 Å"}, "shortest_distances_of_other_pairs_Å": {"Na–Na": 3.88, "Na–In": 3.93}, "lowest_mixture_of_other_formulas": [{"formula": "Rb3InBr6", "space_group": "Pnma", "share_of_atoms": 0.556, "formation_energy_eV_per_atom": -1.648, "structure_is_by_analogy": true}, {"formula": "NaBr", "space_group": "Fm-3m", "share_of_atoms": 0.333, "formation_energy_eV_per_atom": -1.8, "structure_is_from": "the Materials Project"}, {"formula": "In", "share_of_atoms": 0.111}], "energy_above_that_mixture_meV_per_atom": 87}, "structure": {"cell": {"a": 9.564, "b": 4.521, "c": 10.558, "beta": 95.07}, "sites": [["Rb", "2e", 0.1466, 0.25, 0.1868], ["Na", "2e", 0.1359, 0.25, 0.596], ["In", "2e", 0.626, 0.25, 0.1696], ["Br", "2e", 0.1295, 0.25, 0.8618], ["Br", "2e", 0.6101, 0.25, 0.8956], ["Br", "2e", 0.8311, 0.25, 0.5565]], "relaxed_in": "r²SCAN+rVV10", "before_relaxation": {"source": "a calculated one from the Alexandria database", "space_group": "P2_1/m", "cell": {"a": 9.99, "b": 4.659, "c": 10.799, "beta": 95.85}, "sites": [["Rb", "2e", 0.1523, 0.25, 0.1858], ["Na", "2e", 0.1244, 0.25, 0.5945], ["In", "2e", 0.6335, 0.25, 0.1551], ["Br", "2e", 0.1233, 0.25, 0.8575], ["Br", "2e", 0.6037, 0.25, 0.8791], ["Br", "2e", 0.8312, 0.25, 0.5475]]}}, "notes_on_the_results": {"notes": ["Through its 4 Br, Na shares edges with 2 Na, and corners with 2 Na (Na–Br–Na 107°) and 2 In. Through its 5 Br, In shares edges with 4 In, and corners with 2 Na. That count leaves out Rb.", "No moments survive from a start with parallel spins.", "The band gap is indirect, from Γ to the zone-boundary point k = (0.5, 0, −0.5). The least direct gap lies at the zone-boundary point k = (0.5, 0, −0.5). Here k is in the reciprocal axes of the conventional cell."], "on_the_method": {"known_error": "On compounds with a large volume per atom in our tests, it missed measured formation enthalpies by 0.06 eV per atom and volumes by 1.7% on average. Its competing phases and elements may have used any of our builds. Put on one zero, their energies agreed within 0.13 meV per atom in nine of ten, but about one magnetic run in fifty ended in another state."}}, "run_times": {"relaxation_and_ground_state": ["The learned potential PET-MAD, first guess at the structure, which DFT may not use (12 atoms): 13 s on 4 vCPUs (Intel Xeon).", "r²SCAN+rVV10 single point (12 atoms, 24 k-points, spin-polarised): 25 s on 4 vCPUs (Intel Xeon).", "r²SCAN+rVV10 relaxation, 2 runs (12 atoms): 9 s (90 k-points, 2 steps) and 10 s (24 k-points, 9 steps) on 16 vCPUs.", "r²SCAN+rVV10 single point with band energies, 2 runs (12 atoms, 24 k-points): 7 s (bands at 58 k-points) and 8 s (bands at 35 k-points) on 16 vCPUs (Intel Xeon).", "Together these used 12 vCPU-minutes."]}}